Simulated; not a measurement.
{"formula": "Cu2TiSe3", "space_group": "C2/m", "property": "doping limits", "method": {"name": "r²SCAN supercells of the charged native defects, at one k-point, corrected for their size, and set against HSE06's band edges", "program": "VASP 6.6.1, with our DFT code for the band edges and the permittivity, and pydefect 0.10.1 for the correction", "known_error": "Where two crystals' limits differed by 0.75 eV or more, the one with the lower value had reached the higher measured carrier density in 26 of 26 p-type pairs, mostly against three oxides, and 36 of 47 n-type ones, and in wide gaps the limits can be too hopeful by 0.7 eV or more."}, "notes": ["A limit is the Fermi level at which the first of these native defects costs nothing, and says nothing of whether a dopant dissolves or is shallow.", "The remaining notes are on the crystal's structure and ground state.", "r²SCAN puts Cu's and Ag's filled d levels too high, so such a compound's gap is typically 0.6 to 1.1 eV too narrow, and can close."], "structure": {"cell": {"a": 18.724, "b": 3.758, "c": 6.691, "beta": 95.09}, "sites": [["Cu", "4i", 0.0418, 0, 0.1635], ["Cu", "4i", 0.2898, 0, 0.5626], ["Ti", "4i", 0.3532, 0, 0.9427], ["Se", "4i", 0.0901, 0, 0.8431], ["Se", "4i", 0.2448, 0, 0.2107], ["Se", "4i", 0.4172, 0, 0.6409]], "relaxed_in": "r²SCAN", "starting_structure": "a calculated one, made by putting other elements into a structure from the Materials Project or the Crystallography Open Database and relaxing it with the learned potential PET-OMat"}, "values": {"host_band_gap_eV": 0.84, "p_type_limit_above_valence_band_eV": -0.08, "n_type_limit_below_conduction_band_eV": 0.28, "growth_for_these_limits": "the best for each doping"}, "ground_state": {"method": "r²SCAN", "program": "our DFT code", "energy_above_hull_meV_per_atom": 0, "magnetic_order": "none"}, "notes_on_the_results": {"notes": ["The limits are from vacancies of Cu, Ti and Se; interstitial Cu, Ti and Se; the antisites Se on Cu, Se on Ti, Cu on Se, Ti on Se, Ti on Cu and Cu on Ti. Net charges are in brackets, with any spin. With its electrons paired, each is taken at its usual charges, or, if it has none, at growing charges of both signs, up to one that is too great for it, and beyond 4 only as far as its ions' full charges lead. Unpaired electrons are tried where one of those states has a level for them. A listed state needn't be the defect's stable one anywhere in the gap, and at a high charge may include carriers that the host traps beside it. The supercell has 48 atoms, and its images lie 10.1 Å apart. There, at one mean-value k-point, away from Γ, VASP relaxed 92 defect structures with PBEsol, and then, with r²SCAN, each defect's best at each charge that it held. A relaxation stops, often at its first step in the second functional, once it is predicted to gain under 4 meV more in the first or 8 meV in the second, and that gain is counted. One that runs out of steps may have up to 50 meV left. The size correction (after Kumagai and Oba) uses a static permittivity of 12 to 31 by axis, from our DFT code's perturbation theory with r²SCAN. That functional gives this crystal a direct gap of only 0.47 eV, so the permittivity is a rough one, from a coarse k-mesh that avoids the points of high symmetry.", "Aligned by the mean electrostatic potential, HSE06's valence-band top lies 0.35 eV below r²SCAN's, and its conduction-band bottom 0.16 eV above r²SCAN's, whose gap is 0.33 eV with the supercell's settings. The chemical potentials are bounded by the crystal's competing phases, calculated in our DFT code with r²SCAN at 0 K. Any lower form of its own formula is ignored.", "p-type limit: −0.08 eV, counted from the valence-band top into the gap, and so inside the band. Only with the Fermi level there would interstitial Cu (+) cost nothing. By HSE06's edges that is too near the edge to tell whether p-type doping is hindered. This is in the growth that favours p-type doping most, with chemical potentials, counted from the elements at 0 K, of −0.14 eV for Cu, −3.09 eV for Ti and −0.40 eV for Se, in equilibrium with solid TiSe₂ from the Materials Project and solid Cu₃TiSe₄ from OQMD. The limit depends on how stable solid Cu₃TiSe₄ really is, for which only a predicted structure was used.", "In that growth, with the Fermi level at the valence-band top, the formation energies, in the order in which the donors would pin it, are 0.08 eV for interstitial Cu (+), 0.69 eV for Ti on Cu (3+), 1.15 eV for interstitial Ti (4+), 1.00 eV for interstitial Ti (3+, spin 1/2), 0.82 eV for Ti on Cu (2+, spin 1/2), 1.64 eV for the Se vacancy (2+), 5.21 eV for Ti on Se (6+), 4.35 eV for Ti on Se (5+, spin 1/2), 3.84 eV for Ti on Se (4+), 3.87 eV for Ti on Se (3+, spin 1/2), 2.04 eV for the Se vacancy (+, spin 1/2), 4.16 eV for Ti on Se (2+), 2.10 eV for Cu on Se (+) and 2.30 eV for Se on Cu (+). Where a defect costs more at a greater charge, by these energies it never takes that charge with the Fermi level in the gap. Interstitial Cu (+) has 2 Cu at 2.50 Å and 6 Se at 2.53 to 2.95 Å.", "n-type limit: 0.28 eV, counted from the conduction-band bottom into the gap. With the Fermi level there, the Cu vacancy (−) costs nothing. This gap is too narrow, beside the method's error, to tell whether n-type doping is hindered. This is in the growth that favours n-type doping most, with chemical potentials, counted from the elements at 0 K, of 0.00 eV for Cu, −2.51 eV for Ti and −0.69 eV for Se, in equilibrium with elemental Cu and solid TiSe₂ from the Materials Project.", "In that growth, with the Fermi level at the conduction-band bottom, the formation energies, in the order in which the acceptors would pin it, are −0.28 eV for the Cu vacancy (−), 0.94 eV for Cu on Ti (2−, spin 1/2), 1.43 eV for Cu on Ti (3−), 1.52 eV for the Ti vacancy (3−, spin 1/2), 1.28 eV for the Ti vacancy (2−), 1.09 eV for Cu on Ti (−), 4.28 eV for interstitial Se (2−) and 2.31 eV for the Se vacancy (−, spin 1/2). Where a defect costs more at a greater charge, by these energies it never takes that charge with the Fermi level in the gap. Around the Cu vacancy (−), its 4 nearest Se (at first 2.40 to 2.53 Å away) move about 0.05 Å inwards, its 2 nearest Cu (at first 2.50 Å away) move about 0.1 Å inwards, and its nearest Ti (at first 2.71 Å away) moves about 0.1 Å inwards.", "Se on Cu (3+), Se on Cu (2+), Se on Ti (2+), Se on Ti (+), Cu on Se (3+) and Cu on Se (2+) are left out, since each doesn't hold that charge here, and takes electrons from the valence band or from distant atoms. The Se vacancy (2−), the Ti vacancy (4−), interstitial Se (−), Se on Ti (2−), Se on Ti (−), Cu on Se (−), Ti on Se (2−) and Ti on Se (−) are left out, since each doesn't hold that charge here, and gives electrons to the conduction band or to distant atoms. Whether a defect holds a charge was tested only in PBEsol or r²SCAN, so a state that is left out might be held with the Fermi level between r²SCAN's band edge and HSE06's. The p-type limit lies beyond r²SCAN's own band edge, so such a state could pin the Fermi level sooner. A hole or an electron in a wide orbital that is made of a band's own states is taken to move with that band's edge from r²SCAN to HSE06. The formation energies above include that change, which is 0.70 eV for Ti on Se (6+), 0.35 eV for Ti on Se (5+, spin 1/2), 0.16 eV for the Ti vacancy (3−, spin 1/2), 0.32 eV for interstitial Se (2−) and 0.32 eV for Cu on Ti (3−)."]}, "run_times": {"this_property": ["Our DFT code, r²SCAN single point (12 atoms, 36 k-points): 9 s on 4 vCPUs (Intel Xeon).", "Our DFT code, HSE06 single point with band energies (12 atoms, 80 k-points, bands at 4 k-points): 4.3 min on 16 vCPUs (AMD EPYC).", "Our DFT code, HSE06 single point (12 atoms, 80 k-points): 3.1 min on 16 vCPUs (AMD EPYC).", "Our DFT code, r²SCAN single point with band energies (12 atoms, 135 k-points, bands at 4 k-points): 23 s on 4 vCPUs (Intel Xeon).", "Our DFT code, r²SCAN DFPT permittivity and Born charges with their ground state (12 atoms, 36 k-points): 3.6 min on 16 vCPUs (AMD EPYC).", "Our DFT code, r²SCAN DFPT Γ-point phonons with their ground state (12 atoms, 36 k-points): 16 min on 16 vCPUs (AMD EPYC).", "pydefect, finite-size charge corrections, 115 runs: 2 to 3 s each on 4 vCPUs (AMD EPYC), summing to 5.2 min.", "Its runs, timed or not, include those on the perfect crystal, and any on an element, but not those behind its hull of competing phases."]}}